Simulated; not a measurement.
{"fragment": "SiH4", "formula": "SiH4", "covered_by": "F*, 12 in the cell, or 10.8 a nm²", "face": "Mo(321)", "about": "Part of a network of reactions for the thermal atomic layer deposition of Mo on itself. The slab was cut from the crystal at rev-vdW-DF2's lattice (a = 3.149 Å), and is 8.2 Å thick, with its lowest 45% of atoms held. It has narrow (110) terraces, between close-packed steps. In rev-vdW-DF2's tests of this slab with Cl, CO and an adatom, a finer k-mesh than the energies' moved an energy of adsorption by up to 0.02 eV (0.9%), a wider cell (where the site was the same) by 0.010 eV (0.5%), and more held layers by 0.007 eV (0.4%), where the percentages are of those energies' mean size.", "method": "Plane-wave PAW DFT in our DFT code. rev-vdW-DF2 made the structures and vibrations, from starts that learned potentials proposed, and r²SCAN+rVV10, optB88-vdW and RPBE are single points on those structures. optB88-vdW is close kin to rev-vdW-DF2, so their agreement shows little. RPBE has no dispersion, so it binds large fragments too weakly, to the slab and to each other. A star marks what is adsorbed. Energies are electronic, with no zero-point energy unless they say so. PET-MAD ran with D3 dispersion. The slab is Mo66, with its lowest 30 atoms held, in a cell of 1.11 nm² by 27.5 Å, with a dipole correction. Its k-mesh is 2×2 shifted for structures and 3×3 for energies, which are extrapolated from a Gaussian smearing of 0.2 eV. Each energy had a search for lower electronic states. rev-vdW-DF2's also tested for a magnet, and the other methods have spin only where it found one. In a bond or a structure the slab's atoms are marked (s) and the layer's (l), and z is from the slab's highest atom under the layer alone. Atoms count as bonded within 1.22 times the sum of their covalent radii plus 0.1 Å, and hollows of different stacking aren't told apart. Wavenumbers are with the slab held still, so by the reduced mass the stretch of a bond to one of its atoms is too low, by up to about half where that atom is much the lighter. The layer is held still too, so the stretch of a heavy atom's bond to one of its light atoms can be several times too low. The layer's copies are spectators, and whatever the equation names is added to them. Every structure has that same count, which stay whole on the slab but are arranged anew, and its energy is taken against the layer alone, as its own search arranged it, which needn't be the lowest way. What is added can squeeze the spectators into the rest of a small cell, which can cost more than on a wide face at this coverage. Only a metal atom that is added, bare or in a complex, may bond to spectators, and not if one of its ligands is their like. Any other bond to one counts as another species, and so as another step. Whether such a layer would form, or last at a process's temperature, isn't tested here.", "the_layer_alone_in_rev-vdW-DF2": {"copies_by_their_bonds": {"F to 2 Mo": 6, "F to 3 Mo": 6}}, "known_errors": ["Against 9 binding energies of H, O and small molecules on Ru, Rh and Ir, derived from measurements, the mean absolute error was 0.33 eV (29% of the mean size) in rev-vdW-DF2, 0.49 (43%) in r²SCAN+rVV10, 0.33 (29%) in optB88-vdW and 0.29 (25%) in RPBE. In rev-vdW-DF2, all of them were too strong. RPBE's error is mostly that of NH₃ and two alkanes, which it binds too weakly or not at all. In rev-vdW-DF2, 7 differences between them of over 0.2 eV (0.61 on average) were 25% off, and 100% had the right sign. So rev-vdW-DF2 missed our pass mark (0.2 eV and 25%, with differences under 50% off and 85% right in sign). Trends between faces are barely tested. No measured case had a halogen, a precursor or a large ligand, or was on Mo or a compound.", "That check is of clean faces. Among spectators only two values were checked, water's binding among O on Ru and CO's barrier to burning among O on Rh (with 0.44 of a layer, against the measured 0.5), and the mean absolute error was 0.18 eV (20% of the mean size) in rev-vdW-DF2, 0.33 (37%) in r²SCAN+rVV10, 0.18 (21%) in optB88-vdW and 0.27 (30%) in RPBE. These are too few for a pass.", "A lower arrangement may exist. A fragment that is no step's reactant has seldom had such a start.", "Of 161 random states and tops on covered faces, a search twice as long from another seed found one lower by over 0.1 eV for 29 (18%), by 1.12 eV at most, and only a higher one for 25. It found one for 1 of the 2 that had none.", "In 14 random cases with no spin in the narrower cells, VASP's r²SCAN+rVV10 gave the saddles' heights over their two ends within 0.008 eV of this program's on average (1.0% of their mean size), and 0.04 eV at worst."], "search": "The learned potential PET-MAD relaxed 56 starts, and then 48 changes to the lowest. The starts brought the free molecule down onto the layer or into a hole in it, or took its poses from the clean face, so a lower form may lie behind a barrier. Some were set aside, as it broke up (22 starts). Another learned potential relaxed the lowest again. DFT relaxed 6 of the proposed structures. The given state is from one that was taken from the path of a step.", "reaction": "SiH4(g) → SiH4*", "its_energy_eV": {"covered": {"rev-vdW-DF2": -0.79, "r²SCAN+rVV10": -0.96, "optB88-vdW": -0.55, "RPBE": 0.15, "range": "1.11 eV, 181% of their mean size (0.41 eV without RPBE)", "signs": "differ, but only by RPBE's"}}, "entrance": {"about": "A rough estimate of what it costs to get through the layer. PET-MAD pressed the molecule through the layer onto the slab and lifted it off in several ways, and DFT relaxed only the highest point of the lowest one or two, with the height of its centre held and springs that keep its bonds from stretching far, which can raise it. A point whose layer then moved by over 0.8 Å is passed over, so the easiest way in may be lower. It lay 1.9 Å from the slab. That is no saddle, it includes any rearranging of the layer, and the factor has no entropy. In rev-vdW-DF2 it takes 1.2 eV/Å to hold it there, so it's on a steep slope, and the top lies elsewhere.", "above_the_free_molecule_eV": {"rev-vdW-DF2": 0.33, "r²SCAN+rVV10": 0.21, "optB88-vdW": 0.36, "RPBE": 1.33, "range": "1.12 eV, 201% of their mean size (0.15 eV without RPBE)", "signs": "agree"}, "°C": [200, 300, 400], "log10_Boltzmann_factor": {"rev-vdW-DF2": [-3.6, -2.9, -2.5], "r²SCAN+rVV10": [-2.3, -1.9, -1.6], "optB88-vdW": [-3.8, -3.2, -2.7], "RPBE": [-14.2, -11.7, -10.0], "range": [11.9, 9.8, 8.4], "range_without_RPBE": [1.5, 1.3, 1.1]}}, "in_rev-vdW-DF2": {"bonded": "Si to 3 Mo; H to 1 Mo (×2); H to 2 Mo", "bonds_to_the_slab_Å": {"Si1–Mo(s)": [2.5, 2.56, 2.62], "H2–Mo(s)": [1.83], "H3–Mo(s)": [1.93], "H5–Mo(s)": [1.82, 2.04]}, "own_bonds_Å": {"Si1–H2": 1.74, "Si1–H3": 1.62, "Si1–H4": 1.49, "Si1–H5": 1.76}, "bader_charge_e": -0.46, "bader_charges_e": {"Si1": 1.59, "H2": -0.45, "H3": -0.56, "H4": -0.57, "H5": -0.47}, "work_function_eV": {"the_layer_alone": 5.55, "with_it": 5.74}, "wavenumbers_cm-1": "184 220 314 465 533 595 679 747 996 1116 1241 1469 1485 1507 2182", "to_the_nearest_spectators_Å": ["H5–F(l) 2.67", "H2–F(l) 2.69", "Si1–F(l) 2.98"], "structure_Å": "Si1 0.00 0.00 0.79; H2 1.71 0.25 1.01; H3 -0.30 1.59 0.90; H4 -0.29 -0.49 2.16; H5 -1.63 -0.24 0.16; Mo(s) -1.06 -0.80 -1.47; Mo(s) 1.96 -0.15 -0.76; Mo(s) 0.03 1.86 -0.97; Mo(s) -3.11 -1.63 0.00; F(l) -3.90 -0.51 1.54; F(l) 4.11 1.38 1.48; F(l) 2.10 -2.04 0.27"}, "notes": ["On the clean face it relaxed to SiH2* + 2 H*."], "doubts": ["Some of these results are doubtful; see the notes after them."], "notes_on_the_results": {"doubts": ["In rev-vdW-DF2 1 of 6 starts of SiH4* didn't stay as they were. The lowest of those became SiH3* + H*, 1.01 eV above the given state, which may be short-lived.", "On PET-MAD 22 of 56 starts of SiH4* broke up, so it may split where it reaches the slab, as most of those starts put it in a ready hole in the layer. Its state is only the lowest that stayed whole."]}, "run_times": ["a search for a fragment's layers with the learned potential PET-MAD (92 atoms): 2,393 s on 16 vCPUs (AMD EPYC).", "anneals by molecular dynamics, and relaxations with a learned potential, and not DFT (78 atoms): 131 s on one shared H100.", "relaxations with a learned potential, and not DFT, 2 runs (78 to 83 atoms): 2 s each on one shared H100.", "rev-vdW-DF2 relaxation of a slab in our DFT code, 11 runs (78 to 83 atoms): 85 to 537 s each on 16 vCPUs (AMD EPYC, Intel Xeon).", "rev-vdW-DF2 single point on a slab in our DFT code, with a search for lower electronic states, 6 runs (78 to 83 atoms): 23 to 1,171 s each on 16 vCPUs (AMD EPYC, Intel Xeon).", "a search for a fragment's poses with the learned potential PET-MAD (71 atoms): 229 s on 16 vCPUs (AMD EPYC).", "a search for a fragment's poses among spectators with the learned potential PET-MAD (83 atoms): 481 s on 16 vCPUs (AMD EPYC).", "r²SCAN+rVV10 single point on a slab in our DFT code, with a search for lower electronic states, 4 runs (78 to 83 atoms): 185 to 600 s each on 16 vCPUs (AMD EPYC, Intel Xeon).", "optB88-vdW single point on a slab in our DFT code, with a search for lower electronic states, 4 runs (78 to 83 atoms): 50 to 175 s each on 16 vCPUs (AMD EPYC, Intel Xeon).", "RPBE single point on a slab in our DFT code, with a search for lower electronic states, 4 runs (78 to 83 atoms): 56 to 251 s each on 16 vCPUs (AMD EPYC, Intel Xeon).", "rev-vdW-DF2 force constants of an adsorbate by finite differences in our DFT code (83 atoms): 1,477 s on 16 vCPUs (Intel Xeon).", "rev-vdW-DF2 relaxation with a molecule's height held in our DFT code, with the learned potential PET-MAD choosing the steps, 2 runs (83 atoms): 96 to 130 s each on 16 vCPUs (AMD EPYC)."]}